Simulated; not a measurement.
{"formula": "VMoTe4", "space_group": "Cm", "property": "altermagnetism and spin splitting", "method": {"name": "r²SCAN+rVV10", "program": "dft", "known_error": "Its classing of a given order agreed with a second analysis for all 137 antiferromagnets in our tests, so it is as sure as the calculated order and structure."}, "notes": ["The values leave out spin–orbit coupling.", "The remaining notes are on the crystal's structure and ground state.", "r²SCAN+rVV10 can give a metal moments that are too large, or that the real one lacks, and can choose the wrong order."], "caution": "The crystal's structure or ground state is in some doubt; see the notes after the results.", "values": {"is_altermagnet": false, "largest_spin_moment_within_a_sphere_μB": 0.71}, "structure": {"cell": {"a": 14.279, "b": 3.498, "c": 6.411, "beta": 110.91}, "sites": [["V", "2a", 0, 0, 0], ["Mo", "2a", 0.4864, 0, 0.6254], ["Te", "2a", 0.0963, 0, 0.465], ["Te", "2a", 0.3925, 0, 0.1564], ["Te", "2a", 0.6424, 0, 0.0126], ["Te", "2a", 0.8423, 0, 0.6199]], "relaxed_in": "r²SCAN+rVV10", "starting_structure": "a calculated one from the Alexandria database"}, "ground_state": {"method": "r²SCAN+rVV10", "program": "dft", "energy_above_hull_meV_per_atom": 93, "magnetic_order": "antiferromagnetic"}, "notes_on_the_results": {"notes": ["In the calculated order, spins are parallel out to 3.50 Å, and opposed in all of the V–V pairs at 6.41 Å and in none at 7.00 Å. The real crystal's pattern can be another.", "It isn't an altermagnet, since a translation takes one spin's atoms to the other's, which makes the two spins' bands the same at every k-point. None of the orders that were searched is one.", "The remaining notes are on the crystal's structure and ground state.", "Another structure of this formula, one from OQMD in space group P-6m2, lies 23 meV per atom below the crystal."]}}